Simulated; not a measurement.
{"formula": "C4H6N2O3", "space_group": "P2_12_12_1", "property": "refractive index and optical absorption", "method": {"name": "r²SCAN+rVV10 by independent particles, moved to HSE06's gap, without excitons, local fields, phonons or spin–orbit coupling", "program": "dft", "known_error": "In our tests on three crystals of molecules or rare-gas atoms the refractive index was 6 to 9% too high, partly because their relaxed cells are denser than the measured ones."}, "notes": ["Local fields, which are strong in a molecule or a molecular ion, would lower the index most along its bonds, and can halve the birefringence, though they hardly changed a carbonate's.", "The onsets rest on HSE06's gap, which is too narrow in such crystals, and leave out excitons, which lower a real edge and so take back much of that error, or reverse it. In our two tests, that gap lay 0.3 and 0.4 eV above the measured edge of absorption.", "Coordinates of k are in the reciprocal axes of the conventional cell.", "The remaining notes are on the crystal's structure and ground state.", "In a crystal of molecules, the gap in r²SCAN+rVV10 was typically 35 to 45% narrower than by G₀W₀ in our tests."], "structure": {"cell": {"a": 6.309, "b": 7.832, "c": 10.686}, "sites": [["C", "4a", 0.1218, 0.0525, 0.2641], ["C", "4a", 0.116, 0.8219, 0.6692], ["C", "4a", 0.1342, 0.6863, 0.5683], ["C", "4a", 0.2405, 0.9891, 0.6482], ["H", "4a", 0.0523, 0.3388, 0.8089], ["H", "4a", 0.0432, 0.5847, 0.2551], ["H", "4a", 0.1324, 0.9661, 0.3439], ["H", "4a", 0.1382, 0.44, 0.5419], ["H", "4a", 0.143, 0.1025, 0.657], ["H", "4a", 0.1746, 0.0077, 0.0601], ["O", "4a", 0.1236, 0.2975, 0.4504], ["O", "4a", 0.1325, 0.5304, 0.6132], ["O", "4a", 0.1418, 0.7242, 0.458], ["N", "4a", 0.2387, 0.6804, 0.866], ["N", "4a", 0.2473, 0.7936, 0.7808]], "relaxed_in": "r²SCAN+rVV10", "starting_structure": "a measured one from the Crystallography Open Database"}, "values": {"refractive_index_at_long_wavelengths": 1.64, "electronic_permittivity": 2.7, "refractive_index_at_589_nm": 1.67, "refractive_index_at_589_nm_by_polarisation": {"along a": 1.55, "along b": 1.65, "along c": 1.79}, "birefringence_at_long_wavelengths": 0.218, "birefringence_at_589_nm": 0.24, "abbe_number": 39, "onset_of_direct_absorption_at_1_per_μm_eV": 4.99, "onset_above_band_gap_eV": 0.05, "onset_of_direct_absorption_at_10_per_μm_eV": 5.38, "direct_absorption_at_589_nm_per_μm": 0, "efficiency_of_an_ideal_solar_cell_0.5_μm_thick_by_direct_absorption_percent": 0.0}, "ground_state": {"method": "r²SCAN+rVV10", "program": "dft", "energy_above_hull_meV_per_atom": 396, "magnetic_order": "none"}, "notes_on_the_results": {"notes": ["Every transition is moved up by 1.43 eV, which makes the least direct gap 4.96 eV, as in HSE06. The band gap in HSE06 is 4.93 eV, and without phonons nothing is absorbed between the two.", "The transition across r²SCAN+rVV10's least direct gap, at a point near k = (0.26, 0, 0), is forbidden or nearly so: its Kane energy 2|p|²/m is under 0.01 eV. The first transition at that point whose mean Kane energy is 1 eV or more lies 0.77 eV higher.", "Up to 12 eV, the mean ε₂, smoothed by 0.1 eV, has peaks of 3.5 at 5.6 eV, 1.4 at 6.5 eV, 2.5 at 8.4 eV and 1.4 at 9.9 eV.", "The remaining notes are on the crystal's structure and ground state.", "Its volume ends 8% smaller than in the measured structure from which it began. The calculation leaves out thermal and zero-point expansion."]}, "run_times": {"this_property": ["HSE06 single point with band energies (60 atoms, 12 k-points, bands at 7 k-points): 53 s on 16 vCPUs (AMD EPYC).", "r²SCAN+rVV10 single point with independent-particle optics (60 atoms, 36 k-points, 18-point k-mesh for the optics, 235 bands, k·p interpolation between the k-points): 44 s on 16 vCPUs (Intel Xeon).", "r²SCAN+rVV10 single point with independent-particle optics (60 atoms, 36 k-points, 1 k-point for the optics, 87 empty bands): 29 s on 16 vCPUs (AMD EPYC).", "Together these used 34 vCPU-minutes."]}}